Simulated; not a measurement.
{"material": "amorphous SiO₂/largely crystalline HfO₂ with an oxide layer of 75% Mg and 25% Y", "family": "dipole layers between amorphous silica and largely crystalline hafnia", "design": {"dopant": "Mg", "codopant": "Y", "share": 25}, "added_cations_1e14_per_cm2": {"Mg": 5.44, "Y": 1.81}, "method": "Learned potentials made this structure. NEP89 quenched the two films, and PET-MAD relaxed them, and then, with every mass set to 25 u, melted the middle of the stack at 5000 K, held it at 3200 K for 4.5 ps, cooled it to 1400 K in 9 ps and then to 100 K, and relaxed it. r²SCAN at 500 eV (PAW, Γ point, dipole correction) then relaxed it for up to 12 steps, towards 0.12 eV/Å. Atoms tagged 0 stayed where the potentials put them, and those tagged 2 moved as one body. The undoped stacks' and crystalline oxides' values were calculated beforehand in the DFT code, with the same PAW files. A threshold shift is the vacuum step of a blank, which is the same stack with a layer of HfO₂, less this stack's.", "check_against_measurements": "This method missed its check: for six elements, differences between mean shifts were 0.32 V off, where 0.25 was allowed and predicting no change gives 0.44. That supports a large change's direction, and not its size. The other quantities are unchecked. Measured with Y alone, in other stacks: −0.14 V for 0.1 nm of its oxide, and −0.22 V for 0.7 nm (Zheng et al., IEEE Transactions on Electron Devices, 2022).", "limits": "There is no silicon channel, gate metal or fixed charge, and the layer was put at the interface by hand. The potentials have no explicit long-range electrostatics. PET-MAD's energies favour large dipoles more than r²SCAN's do, so it probably exaggerates differences between layers. The slab's free faces can set its gap. The melt's height is fixed by an assumed volume for each oxide, which the added thickness mostly repeats.", "note": "This is one small glass. Its step scatters from glass to glass by 0.6 to 1.2 V, depending on the layer, so only the mean of many is a prediction. A state's shares are as the DFT code divides it among the atoms, and another division would give other shares.", "zero_of_the_shifts": "The blank only adds HfO₂ to HfO₂, which should shift nothing, yet its vacuum step lies 0.26 ± 0.05 V from that of the stack with no layer, for an unknown cause. So the zero of these shifts is unsure by about that much, and those from the blank were mostly more negative than the measured ones.", "threshold_shift_of_all_cells_V": {"mean": -0.3, "standard_error": 0.068, "cells": 128, "mean_from_the_stack_with_no_layer": -0.035}, "r2SCAN": {"vacuum_step_hafnia_less_silica_eV": -1.54, "slab_gap_eV": 3.634, "highest_filled_state_shares": {"Si": 0.03, "O": 0.94, "Hf": 0.01, "Mg": 0.02, "Y": 0.0}, "lowest_empty_state_shares": {"Si": 0.01, "O": 0.44, "Hf": 0.52, "Mg": 0.0, "Y": 0.03}, "threshold_shift_V": -0.326, "largest_force_left_eV_per_angstrom": 0.061, "dopants": {"Mg": {"effective_coordination_number": 4.09, "oxygen_bond_angstrom": 2.003, "share_of_its_oxygens_on_Si": 0.71, "share_of_its_oxygens_on_Hf": 0.57}, "Y": {"effective_coordination_number": 5.93, "oxygen_bond_angstrom": 2.28, "share_of_its_oxygens_on_Si": 0.54, "share_of_its_oxygens_on_Hf": 0.69}}, "Si_O_Si_bridges": 37, "oxygens_on_one_Si": 23, "O_O_bonds": 0}, "structure_from_the_learned_potentials": {"cell_angstrom": [10.5, 10.5, 28.0], "elements": "Si O O O O Si O Si O O O O O O O O Si O O O O Si Si O Si Si Si Si O O O O O O O O O Si O O O Si Si O O O Si O Si Si Si Si O O Si O O O O O O O Si Si O O Si Si O Si O O O O O O O Hf O O O O O O Hf Hf Hf Hf Hf Hf Hf O O Hf Hf Hf Hf Hf Hf Hf Hf Hf Hf O O O O O Hf O O O Hf O O Hf O O O O O O O O O O O O O Hf O O Hf O O O O O Hf O O O O O O O Mg O O Mg Mg O O Y O O Mg Mg Y O Mg", "tags": "00000110011001011111111110001000100000011011111001110100100101001111111022111212111212111222212111111221221221112122111222122212221122221112211211111111111111111", "positions_angstrom": [[9.438, 1.567, 7.18], [3.667, 6.087, 7.339], [10.252, 8.343, 5.56], [7.912, 2.169, 7.333], [0.241, 3.894, 8.461], [1.595, 0.283, 11.016], [1.451, 6.788, 12.382], [0.986, 3.529, 7.088], [6.335, 0.138, 7.094], [7.863, 4.837, 9.866], [8.069, 0.916, 10.09], [3.45, 8.221, 8.863], [4.907, 9.695, 5.203], [1.053, 3.915, 12.905], [9.073, 8.654, 8.059], [5.247, 4.653, 17.165], [10.022, 5.385, 17.414], [6.651, 2.682, 11.556], [6.282, 5.766, 11.673], [6.15, 10.148, 14.035], [1.529, 9.48, 11.882], [6.775, 6.064, 10.115], [0.022, 6.64, 11.67], [10.456, 0.702, 11.041], [9.608, 4.702, 9.459], [6.342, 1.71, 7.45], [2.511, 9.424, 8.273], [1.383, 8.343, 5.763], [3.672, 1.931, 16.498], [2.467, 2.821, 7.21], [5.47, 8.047, 7.143], [5.261, 2.635, 6.634], [10.426, 3.8, 17.085], [9.355, 0.16, 6.399], [1.267, 4.969, 6.414], [10.402, 2.577, 6.324], [9.43, 6.233, 8.8], [3.481, 10.419, 5.614], [10.253, 1.352, 8.574], [2.034, 10.407, 9.488], [5.441, 6.31, 9.186], [2.72, 5.62, 6.093], [7.577, 2.692, 15.215], [2.227, 1.606, 11.752], [5.918, 1.799, 9.052], [5.672, 8.224, 12.386], [2.132, 2.652, 13.029], [7.583, 8.795, 5.814], [6.082, 9.27, 6.279], [6.569, 1.447, 10.53], [6.492, 9.675, 12.478], [9.024, 7.657, 9.342], [2.229, 6.995, 5.329], [9.493, 3.109, 10.401], [9.071, 9.065, 6.47], [2.196, 9.582, 5.044], [5.856, 0.194, 11.336], [1.453, 8.596, 7.369], [3.56, 4.339, 5.426], [7.54, 7.51, 9.977], [3.37, 10.364, 7.255], [10.023, 7.92, 10.7], [4.518, 7.212, 8.152], [3.714, 2.834, 6.113], [9.414, 6.243, 12.816], [3.538, 3.463, 13.117], [3.784, 9.142, 15.625], [5.742, 6.707, 12.926], [3.339, 9.974, 14.349], [9.528, 1.543, 10.0], [1.745, 1.999, 14.468], [3.457, 1.497, 5.183], [0.265, 9.794, 20.929], [3.77, 2.02, 21.138], [8.605, 3.101, 19.216], [2.492, 0.588, 18.851], [6.099, 2.427, 14.617], [7.268, 0.548, 22.518], [5.349, 3.2, 19.335], [7.264, 9.793, 20.931], [7.514, 3.138, 16.835], [5.886, 8.552, 19.245], [6.701, 6.532, 14.246], [5.516, 6.954, 22.949], [7.309, 10.244, 18.927], [3.768, 0.546, 22.517], [9.601, 9.992, 15.676], [6.582, 8.839, 15.611], [2.42, 5.526, 13.762], [2.016, 8.385, 21.414], [9.017, 3.138, 21.434], [9.015, 4.512, 22.903], [2.018, 1.698, 22.953], [7.317, 7.155, 18.732], [5.517, 8.384, 21.414], [1.471, 7.334, 16.891], [1.868, 2.826, 16.285], [9.289, 2.188, 17.563], [4.002, 5.141, 18.66], [3.974, 1.862, 18.458], [0.658, 10.16, 18.752], [7.266, 5.804, 22.528], [3.766, 5.805, 22.528], [1.812, 8.575, 19.277], [9.016, 6.953, 22.949], [5.515, 9.759, 22.881], [5.517, 0.617, 18.824], [2.014, 4.512, 22.902], [5.518, 3.136, 21.434], [3.322, 6.775, 17.838], [8.541, 5.538, 18.177], [9.205, 0.584, 18.837], [0.266, 5.804, 22.527], [1.994, 7.201, 14.913], [3.765, 4.544, 20.948], [0.267, 0.548, 22.517], [5.897, 5.829, 19.274], [10.464, 5.266, 10.786], [0.727, 6.031, 18.238], [0.266, 4.546, 20.947], [5.516, 4.512, 22.902], [7.267, 4.546, 20.948], [8.676, 8.508, 19.29], [0.267, 2.023, 21.138], [9.019, 9.757, 22.882], [2.015, 6.954, 22.947], [2.731, 3.522, 18.431], [3.767, 7.268, 21.132], [0.266, 7.267, 21.13], [9.017, 8.383, 21.414], [10.023, 6.258, 16.048], [0.145, 9.736, 14.109], [2.018, 3.136, 21.434], [9.018, 1.696, 22.956], [7.266, 7.267, 21.131], [7.269, 2.022, 21.139], [8.698, 1.468, 15.545], [7.614, 9.943, 16.975], [6.947, 4.145, 18.58], [5.52, 1.697, 22.956], [2.018, 9.759, 22.882], [0.518, 1.205, 17.084], [6.76, 7.214, 16.866], [3.762, 9.793, 20.929], [8.049, 9.536, 12.309], [2.633, 9.06, 16.754], [5.47, 3.335, 12.892], [0.106, 8.978, 17.142], [2.289, 4.592, 15.528], [4.765, 0.971, 14.994], [1.856, 8.844, 13.638], [8.471, 8.534, 15.001], [8.3, 3.814, 14.311], [3.848, 9.152, 18.628], [4.344, 5.993, 13.404], [4.946, 10.004, 16.448], [9.91, 9.603, 12.231], [5.419, 6.09, 15.84], [9.319, 4.033, 12.434], [4.686, 7.831, 15.36], [8.692, 6.621, 14.615]]}, "structure_after_r2SCAN": {"cell_angstrom": [10.5, 10.5, 28.0], "elements": "Si O O O O Si O Si O O O O O O O O Si O O O O Si Si O Si Si Si Si O O O O O O O O O Si O O O Si Si O O O Si O Si Si Si Si O O Si O O O O O O O Si Si O O Si Si O Si O O O O O O O Hf O O O O O O Hf Hf Hf Hf Hf Hf Hf O O Hf Hf Hf Hf Hf Hf Hf Hf Hf Hf O O O O O Hf O O O Hf O O Hf O O O O O O O O O O O O O Hf O O Hf O O O O O Hf O O O O O O O Mg O O Mg Mg O O Y O O Mg Mg Y O Mg", "tags": "00000110011001011111111110001000100000011011111001110100100101001111111022111212111212111222212111111221221221112122111222122212221122221112211211111111111111111", "positions_angstrom": [[9.438, 1.567, 7.18], [3.667, 6.087, 7.339], [10.252, 8.343, 5.56], [7.912, 2.169, 7.333], [0.241, 3.894, 8.461], [1.556, 0.263, 10.947], [1.468, 6.738, 12.282], [0.986, 3.529, 7.088], [6.335, 0.138, 7.094], [7.836, 4.778, 9.704], [8.042, 0.875, 10.02], [3.45, 8.221, 8.863], [4.907, 9.695, 5.203], [1.028, 3.876, 12.811], [9.073, 8.654, 8.059], [5.203, 4.53, 16.94], [9.992, 5.23, 17.239], [6.651, 2.619, 11.519], [6.318, 5.664, 11.576], [6.092, 10.038, 13.85], [1.515, 9.423, 11.744], [6.778, 6.006, 10.024], [0.021, 6.587, 11.612], [10.414, 0.678, 11.023], [9.585, 4.682, 9.408], [6.342, 1.71, 7.45], [2.511, 9.424, 8.273], [1.383, 8.343, 5.763], [3.605, 1.798, 16.302], [2.467, 2.821, 7.21], [5.47, 8.047, 7.143], [5.261, 2.635, 6.634], [10.358, 3.641, 16.902], [9.355, 0.16, 6.399], [1.267, 4.969, 6.414], [10.402, 2.577, 6.324], [9.43, 6.233, 8.8], [3.481, 10.419, 5.614], [10.253, 1.352, 8.574], [1.994, 10.438, 9.419], [5.424, 6.28, 9.154], [2.72, 5.62, 6.093], [7.504, 2.567, 15.029], [2.207, 1.587, 11.636], [5.888, 1.812, 9.027], [5.616, 8.13, 12.189], [2.087, 2.597, 12.92], [7.583, 8.795, 5.814], [6.082, 9.27, 6.279], [6.549, 1.409, 10.473], [6.445, 9.579, 12.299], [9.009, 7.647, 9.324], [2.229, 6.995, 5.329], [9.44, 3.083, 10.375], [9.071, 9.065, 6.47], [2.196, 9.582, 5.044], [5.805, 0.128, 11.195], [1.453, 8.596, 7.369], [3.56, 4.339, 5.426], [7.525, 7.462, 9.938], [3.37, 10.364, 7.255], [10.007, 7.885, 10.68], [4.518, 7.212, 8.152], [3.714, 2.834, 6.113], [9.433, 6.192, 12.767], [3.497, 3.386, 13.041], [3.733, 9.029, 15.437], [5.726, 6.632, 12.78], [3.287, 9.864, 14.165], [9.492, 1.521, 9.98], [1.646, 1.899, 14.315], [3.457, 1.497, 5.183], [0.209, 9.624, 20.689], [3.714, 1.85, 20.897], [8.558, 2.957, 19.001], [2.411, 0.455, 18.639], [6.032, 2.304, 14.433], [7.212, 0.378, 22.278], [5.292, 3.051, 19.102], [7.208, 9.624, 20.691], [7.418, 2.918, 16.665], [5.842, 8.405, 19.004], [6.69, 6.514, 14.091], [5.46, 6.785, 22.709], [7.25, 10.114, 18.706], [3.712, 0.377, 22.276], [9.604, 9.914, 15.488], [6.548, 8.758, 15.416], [2.412, 5.416, 13.647], [1.96, 8.216, 21.174], [8.961, 2.969, 21.193], [8.959, 4.343, 22.662], [1.962, 1.528, 22.713], [7.268, 7.004, 18.511], [5.461, 8.215, 21.173], [1.428, 7.204, 16.75], [1.804, 2.708, 16.137], [9.214, 2.026, 17.351], [3.96, 4.995, 18.435], [3.912, 1.706, 18.255], [0.589, 10.014, 18.535], [7.21, 5.635, 22.288], [3.71, 5.635, 22.287], [1.754, 8.412, 19.028], [8.96, 6.784, 22.708], [5.459, 9.589, 22.64], [5.438, 0.456, 18.65], [1.958, 4.343, 22.662], [5.462, 2.967, 21.194], [3.301, 6.645, 17.642], [8.49, 5.378, 17.95], [9.159, 0.45, 18.667], [0.21, 5.634, 22.286], [1.992, 7.076, 14.783], [3.709, 4.375, 20.708], [0.212, 0.378, 22.276], [5.848, 5.675, 19.057], [10.433, 5.217, 10.744], [0.692, 5.86, 18.079], [0.21, 4.376, 20.707], [5.46, 4.343, 22.662], [7.211, 4.377, 20.707], [8.626, 8.356, 19.052], [0.211, 1.853, 20.898], [8.964, 9.588, 22.641], [1.959, 6.784, 22.707], [2.671, 3.366, 18.235], [3.711, 7.098, 20.892], [0.21, 7.098, 20.89], [8.961, 8.214, 21.174], [10.017, 6.118, 15.884], [0.138, 9.563, 13.949], [1.963, 2.967, 21.193], [8.962, 1.527, 22.715], [7.21, 7.098, 20.89], [7.213, 1.853, 20.899], [8.668, 1.378, 15.264], [7.567, 9.923, 16.755], [6.897, 3.991, 18.372], [5.464, 1.527, 22.716], [1.962, 9.59, 22.642], [0.424, 1.027, 16.843], [6.747, 7.116, 16.653], [3.706, 9.623, 20.688], [8.004, 9.457, 12.136], [2.582, 8.936, 16.561], [5.435, 3.35, 12.788], [0.051, 8.832, 16.941], [2.229, 4.474, 15.406], [4.688, 0.862, 14.788], [1.849, 8.679, 13.446], [8.441, 8.468, 14.839], [8.179, 3.786, 14.215], [3.803, 9.023, 18.406], [4.363, 5.85, 13.269], [4.891, 9.897, 16.262], [9.873, 9.518, 12.108], [5.383, 5.998, 15.654], [9.277, 3.994, 12.389], [4.653, 7.736, 15.165], [8.657, 6.562, 14.523]]}, "run_times": ["melt and quench of 2 cells with the learned potential PET-MAD, 64 runs (161 atoms): 2,203 to 5,291 s each on 4 vCPUs (AMD EPYC, Intel Xeon).", "r²SCAN relaxation, 128 runs (161 atoms): 107 to 1,640 s each on 16 vCPUs (AMD EPYC, Intel Xeon).", "HSE06 single point, 4 runs (161 atoms): 355 to 599 s each on 16 vCPUs (AMD EPYC)."]}